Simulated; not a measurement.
{"material": "amorphous Y₀.₇Ga₀.₃O₁.₅ on GaN", "family": "amorphous insulators on GaN and silicon carbide", "design": {"channel": "GaN", "host": "Y", "guest": "Ga", "share": 0.3, "nitrogen": 0}, "what": "one periodic stack of amorphous Y₀.₇Ga₀.₃O₁.₅ and GaN(0001), with two interfaces", "formula": "Ga133Y31H18N120O75", "method": "Quenched from the melt with the learned potential PET-MAD, and partly relaxed in r²SCAN with the channel's inner planes held. The barriers use this stack's line-up, HSE06 edges for the channel, and dielectric-dependent PBE0 edges for the vibrating glass. The channel is two mirrored halves, whose backs are capped with hydrogen and face each other across a gap.", "check_against_measurements": {"summary": "Barriers for holes were compared with 18 photoemission values from three groups, mostly of simple oxides on GaN. A change of insulator within one group's values was 0.63 eV off, against 1.03 eV for predicting no change, but among the metal oxides alone it was hardly better than predicting no change. Barriers for electrons failed the same check (1.6 eV off, no better than no change), and oxynitrides, the interface's own dipole and the other properties are unchecked.", "properties": {"barrier for holes": {"bar": "missed, with an error in a change of 0.63 eV, where 0.5 was allowed and predicting no change gives 1.03", "least_change_taken_as_resolved": "0.65 eV"}}, "failed": {"barrier for electrons": "an error in a change of 1.63 eV, against a bar of 0.50 and 1.60 for predicting no change"}}, "known_limit": "Against 12 measured cases on GaN and SiC, ten of this method's conduction edges were within about 0.8 eV, as often high as low. MgO's was about 3 eV too low, and that of an oxide of Al and Ti 1.5 eV too high. So a change in the barrier for electrons between insulators was no better than predicting none.", "caveats": ["By our own rule, a cell is partly crystallised if its cations' strongest Bragg peak is over half a perfect crystal's. Glassy ones have 0.15 to 0.4 of it, and some lie between.", "The hybrid's gaps of these glasses can miss those of real films by about 2 eV either way. Silica's is 9.9 eV against a measured 8.9 (Afanas'ev and Stesmans, 2000), and MgO's barriers on GaN are 2.3 eV for holes and 0.1 for electrons, against a measured 1.2 and 2.8 (Supardan and colleagues, 2019)."], "quench_ps": 13.8, "partly_crystallised": false, "strongest_bragg_peak_of_the_cations": 0.209, "barriers_ev": {"electrons": 1.654, "holes": 0.724}, "r2scan_gap_at_one_k_point_ev": 1.715, "largest_force_left_ev_angstrom": 0.042, "structure_from_learned_potential": {"lattice_angstrom": [[9.567, 5.524, 0.0], [-9.567, 5.524, 0.0], [0.0, 0.0, 47.229]], "sites_fractional": [["Ga", 0.0032, 0.4989, 0.5959], ["Ga", 0.1685, 0.8378, 0.594], ["Ga", 0.9965, 0.9946, 0.5927], ["Ga", 0.1727, 0.3245, 0.5966], ["Ga", 0.3341, 0.6644, 0.5946], ["Ga", 0.3436, 0.1698, 0.5928], ["Ga", 0.5032, 0.5039, 0.5952], ["Ga", 0.6725, 0.8308, 0.5966], ["Ga", 0.4998, 0.9947, 0.5855], ["Ga", 0.6655, 0.3291, 0.5952], ["Ga", 0.8361, 0.6584, 0.5944], ["Ga", 0.8384, 0.1625, 0.5962], ["N", 0.1671, 0.667, 0.5815], ["N", 0.336, 0.9994, 0.5787], ["N", 0.17, 0.1602, 0.5802], ["N", 0.3326, 0.497, 0.5812], ["N", 0.504, 0.8291, 0.5805], ["N", 0.5071, 0.3389, 0.5802], ["N", 0.6719, 0.6659, 0.5809], ["N", 0.8313, 0.9979, 0.5802], ["N", 0.669, 0.1637, 0.5814], ["N", 0.8348, 0.4911, 0.5809], ["N", 0.9991, 0.8276, 0.5799], ["N", 0.0051, 0.332, 0.5826], ["Ga", 0.1664, 0.6665, 0.5398], ["Ga", 0.3316, 1.0, 0.5376], ["Ga", 0.1667, 0.1661, 0.5392], ["Ga", 0.3331, 0.4986, 0.5398], ["Ga", 0.501, 0.8302, 0.5385], ["Ga", 0.5014, 0.335, 0.5391], ["Ga", 0.6677, 0.6667, 0.5397], ["Ga", 0.8325, 0.9997, 0.5393], ["Ga", 0.6696, 0.1688, 0.5387], ["Ga", 0.834, 0.4992, 0.5395], ["Ga", 0.9994, 0.8322, 0.539], ["Ga", 0.0017, 0.3339, 0.5404], ["N", 0.0, 0.5, 0.5255], ["N", 0.1667, 0.8333, 0.5255], ["N", 0.0, 0.0, 0.5255], ["N", 0.1667, 0.3333, 0.5255], ["N", 0.3333, 0.6667, 0.5255], ["N", 0.3333, 0.1667, 0.5255], ["N", 0.5, 0.5, 0.5255], ["N", 0.6667, 0.8333, 0.5255], ["N", 0.5, 0.0, 0.5255], ["N", 0.6667, 0.3333, 0.5255], ["N", 0.8333, 0.6667, 0.5255], ["N", 0.8333, 0.1667, 0.5255], ["Ga", 0.0, 0.5, 0.4841], ["Ga", 0.1667, 0.8333, 0.4841], ["Ga", 0.0, 0.0, 0.4841], ["Ga", 0.1667, 0.3333, 0.4841], ["Ga", 0.3333, 0.6667, 0.4841], ["Ga", 0.3333, 0.1667, 0.4841], ["Ga", 0.5, 0.5, 0.4841], ["Ga", 0.6667, 0.8333, 0.4841], ["Ga", 0.5, 0.0, 0.4841], ["Ga", 0.6667, 0.3333, 0.4841], ["Ga", 0.8333, 0.6667, 0.4841], ["Ga", 0.8333, 0.1667, 0.4841], ["N", 0.1667, 0.6667, 0.4705], ["N", 0.3333, 1.0, 0.4705], ["N", 0.1667, 0.1667, 0.4705], ["N", 0.3333, 0.5, 0.4705], ["N", 0.5, 0.8333, 0.4705], ["N", 0.5, 0.3333, 0.4705], ["N", 0.6667, 0.6667, 0.4705], ["N", 0.8333, 1.0, 0.4705], ["N", 0.6667, 0.1667, 0.4705], ["N", 0.8333, 0.5, 0.4705], ["N", 0.0, 0.8333, 0.4705], ["N", 1.0, 0.3333, 0.4705], ["Ga", 0.1667, 0.6667, 0.4291], ["Ga", 0.3333, 1.0, 0.4291], ["Ga", 0.1667, 0.1667, 0.4291], ["Ga", 0.3333, 0.5, 0.4291], ["Ga", 0.5, 0.8333, 0.4291], ["Ga", 0.5, 0.3333, 0.4291], ["Ga", 0.6667, 0.6667, 0.4291], ["Ga", 0.8333, 1.0, 0.4291], ["Ga", 0.6667, 0.1667, 0.4291], ["Ga", 0.8333, 0.5, 0.4291], ["Ga", 0.0, 0.8333, 0.4291], ["Ga", 1.0, 0.3333, 0.4291], ["N", 0.0, 0.5, 0.4155], ["N", 0.1667, 0.8333, 0.4155], ["N", 0.0, 0.0, 0.4155], ["N", 0.1667, 0.3333, 0.4155], ["N", 0.3333, 0.6667, 0.4155], ["N", 0.3333, 0.1667, 0.4155], ["N", 0.5, 0.5, 0.4155], ["N", 0.6667, 0.8333, 0.4155], ["N", 0.5, 0.0, 0.4155], ["N", 0.6667, 0.3333, 0.4155], ["N", 0.8333, 0.6667, 0.4155], ["N", 0.8333, 0.1667, 0.4155], ["Ga", 0.0, 0.5, 0.3741], ["Ga", 0.1667, 0.8333, 0.3741], ["Ga", 0.0, 0.0, 0.3741], ["Ga", 0.1667, 0.3333, 0.3741], ["Ga", 0.3333, 0.6667, 0.3741], ["Ga", 0.3333, 0.1667, 0.3741], ["Ga", 0.5, 0.5, 0.3741], ["Ga", 0.6667, 0.8333, 0.3741], ["Ga", 0.5, 0.0, 0.3741], ["Ga", 0.6667, 0.3333, 0.3741], ["Ga", 0.8333, 0.6667, 0.3741], ["Ga", 0.8333, 0.1667, 0.3741], ["N", 0.1667, 0.6667, 0.3606], ["N", 0.3333, 1.0, 0.3606], ["N", 0.1667, 0.1667, 0.3606], ["N", 0.3333, 0.5, 0.3606], ["N", 0.5, 0.8333, 0.3606], ["N", 0.5, 0.3333, 0.3606], ["N", 0.6667, 0.6667, 0.3606], ["N", 0.8333, 1.0, 0.3606], ["N", 0.6667, 0.1667, 0.3606], ["N", 0.8333, 0.5, 0.3606], ["N", 0.0, 0.8333, 0.3606], ["N", 1.0, 0.3333, 0.3606], ["H", 0.3333, 1.0, 0.339], ["H", 0.1667, 0.1667, 0.339], ["H", 0.3333, 0.5, 0.339], ["H", 0.5, 0.8333, 0.339], ["H", 0.6667, 0.6667, 0.339], ["H", 0.6667, 0.1667, 0.339], ["H", 0.8333, 0.5, 0.339], ["H", 0.0, 0.8333, 0.339], ["H", 1.0, 0.3333, 0.339], ["Ga", 0.9987, 0.5033, 0.9976], ["Ga", 0.1644, 0.8321, 0.9982], ["Ga", 0.001, 0.9976, 0.0067], ["Ga", 0.166, 0.3366, 0.002], ["Ga", 0.335, 0.6662, 0.9989], ["Ga", 0.3386, 0.1689, 0.9989], ["Ga", 0.4979, 0.4964, 0.001], ["Ga", 0.6632, 0.8308, 0.0063], ["Ga", 0.5018, 0.0037, 0.9989], ["Ga", 0.6666, 0.3304, 1.0], ["Ga", 0.8314, 0.6736, 0.9992], ["Ga", 0.8325, 0.1721, 0.9977], ["N", 0.1672, 0.6667, 0.0122], ["N", 0.3327, 0.9987, 0.0126], ["N", 0.1676, 0.1671, 0.0133], ["N", 0.3342, 0.5012, 0.0145], ["N", 0.4994, 0.8357, 0.0138], ["N", 0.5014, 0.3324, 0.0144], ["N", 0.6627, 0.6651, 0.0146], ["N", 0.833, 0.0022, 0.0115], ["N", 0.6688, 0.1654, 0.0139], ["N", 0.8321, 0.504, 0.0121], ["N", 0.0009, 0.8329, 0.0152], ["N", 0.9954, 0.3344, 0.0133], ["Ga", 0.1664, 0.6662, 0.054], ["Ga", 0.333, 0.9996, 0.0541], ["Ga", 0.1692, 0.1685, 0.0556], ["Ga", 0.3341, 0.501, 0.0553], ["Ga", 0.4976, 0.8336, 0.0555], ["Ga", 0.5004, 0.3328, 0.0551], ["Ga", 0.6663, 0.6646, 0.0559], ["Ga", 0.8331, 0.0021, 0.056], ["Ga", 0.6667, 0.1665, 0.0548], ["Ga", 0.8333, 0.5001, 0.054], ["Ga", 0.0007, 0.8313, 0.056], ["Ga", 0.9987, 0.3342, 0.0546], ["N", 0.0, 0.5, 0.0685], ["N", 0.1667, 0.8333, 0.0685], ["N", 0.0, 0.0, 0.0685], ["N", 0.1667, 0.3333, 0.0685], ["N", 0.3333, 0.6667, 0.0685], ["N", 0.3333, 0.1667, 0.0685], ["N", 0.5, 0.5, 0.0685], ["N", 0.6667, 0.8333, 0.0685], ["N", 0.5, 0.0, 0.0685], ["N", 0.6667, 0.3333, 0.0685], ["N", 0.8333, 0.6667, 0.0685], ["N", 0.8333, 0.1667, 0.0685], ["Ga", 0.0, 0.5, 0.11], ["Ga", 0.1667, 0.8333, 0.11], ["Ga", 0.0, 0.0, 0.11], ["Ga", 0.1667, 0.3333, 0.11], ["Ga", 0.3333, 0.6667, 0.11], ["Ga", 0.3333, 0.1667, 0.11], ["Ga", 0.5, 0.5, 0.11], ["Ga", 0.6667, 0.8333, 0.11], ["Ga", 0.5, 0.0, 0.11], ["Ga", 0.6667, 0.3333, 0.11], ["Ga", 0.8333, 0.6667, 0.11], ["Ga", 0.8333, 0.1667, 0.11], ["N", 0.1667, 0.6667, 0.1235], ["N", 0.3333, 1.0, 0.1235], ["N", 0.1667, 0.1667, 0.1235], ["N", 0.3333, 0.5, 0.1235], ["N", 0.5, 0.8333, 0.1235], ["N", 0.5, 0.3333, 0.1235], ["N", 0.6667, 0.6667, 0.1235], ["N", 0.8333, 1.0, 0.1235], ["N", 0.6667, 0.1667, 0.1235], ["N", 0.8333, 0.5, 0.1235], ["N", 0.0, 0.8333, 0.1235], ["N", 1.0, 0.3333, 0.1235], ["Ga", 0.1667, 0.6667, 0.165], ["Ga", 0.3333, 1.0, 0.165], ["Ga", 0.1667, 0.1667, 0.165], ["Ga", 0.3333, 0.5, 0.165], ["Ga", 0.5, 0.8333, 0.165], ["Ga", 0.5, 0.3333, 0.165], ["Ga", 0.6667, 0.6667, 0.165], ["Ga", 0.8333, 1.0, 0.165], ["Ga", 0.6667, 0.1667, 0.165], ["Ga", 0.8333, 0.5, 0.165], ["Ga", 0.0, 0.8333, 0.165], ["Ga", 1.0, 0.3333, 0.165], ["N", 0.0, 0.5, 0.1785], ["N", 0.1667, 0.8333, 0.1785], ["N", 0.0, 0.0, 0.1785], ["N", 0.1667, 0.3333, 0.1785], ["N", 0.3333, 0.6667, 0.1785], ["N", 0.3333, 0.1667, 0.1785], ["N", 0.5, 0.5, 0.1785], ["N", 0.6667, 0.8333, 0.1785], ["N", 0.5, 0.0, 0.1785], ["N", 0.6667, 0.3333, 0.1785], ["N", 0.8333, 0.6667, 0.1785], ["N", 0.8333, 0.1667, 0.1785], ["Ga", 0.0, 0.5, 0.22], ["Ga", 0.1667, 0.8333, 0.22], ["Ga", 0.0, 0.0, 0.22], ["Ga", 0.1667, 0.3333, 0.22], ["Ga", 0.3333, 0.6667, 0.22], ["Ga", 0.3333, 0.1667, 0.22], ["Ga", 0.5, 0.5, 0.22], ["Ga", 0.6667, 0.8333, 0.22], ["Ga", 0.5, 0.0, 0.22], ["Ga", 0.6667, 0.3333, 0.22], ["Ga", 0.8333, 0.6667, 0.22], ["Ga", 0.8333, 0.1667, 0.22], ["N", 0.1667, 0.6667, 0.2335], ["N", 0.3333, 1.0, 0.2335], ["N", 0.1667, 0.1667, 0.2335], ["N", 0.3333, 0.5, 0.2335], ["N", 0.5, 0.8333, 0.2335], ["N", 0.5, 0.3333, 0.2335], ["N", 0.6667, 0.6667, 0.2335], ["N", 0.8333, 1.0, 0.2335], ["N", 0.6667, 0.1667, 0.2335], ["N", 0.8333, 0.5, 0.2335], ["N", 0.0, 0.8333, 0.2335], ["N", 1.0, 0.3333, 0.2335], ["H", 0.3333, 1.0, 0.2551], ["H", 0.1667, 0.1667, 0.2551], ["H", 0.3333, 0.5, 0.2551], ["H", 0.5, 0.8333, 0.2551], ["H", 0.6667, 0.6667, 0.2551], ["H", 0.6667, 0.1667, 0.2551], ["H", 0.8333, 0.5, 0.2551], ["H", 0.0, 0.8333, 0.2551], ["H", 1.0, 0.3333, 0.2551], ["O", 0.3538, 0.6431, 0.9036], ["Y", 0.6639, 0.1278, 0.6611], ["Y", 0.8286, 0.7235, 0.8576], ["Y", 0.8725, 0.025, 0.892], ["Y", 0.1937, 0.7166, 0.6571], ["O", 0.5939, 0.2317, 0.7786], ["O", 0.0325, 0.4822, 0.7306], ["O", 0.9863, 0.4958, 0.9579], ["Y", 0.9791, 0.5593, 0.7666], ["O", 0.2186, 0.7828, 0.7027], ["O", 0.1691, 0.2854, 0.6346], ["Y", 0.269, 0.3277, 0.7135], ["O", 0.1056, 0.3722, 0.912], ["O", 0.3051, 0.9198, 0.9062], ["Y", 0.4979, 0.9268, 0.7228], ["Ga", 0.1131, 0.0419, 0.8255], ["Y", 0.1781, 0.5095, 0.8766], ["O", 0.9177, 0.8875, 0.7421], ["O", 0.7172, 0.4873, 0.6822], ["Y", 0.9099, 0.6437, 0.9335], ["O", 0.2265, 0.5434, 0.683], ["O", 0.1264, 0.1867, 0.8008], ["O", 0.6412, 0.2898, 0.962], ["O", 0.0279, 0.0982, 0.8545], ["O", 0.737, 0.8582, 0.8611], ["Ga", 0.8229, 0.4656, 0.6539], ["O", 0.8455, 0.6307, 0.6332], ["O", 0.3698, 0.6745, 0.9611], ["O", 0.8455, 0.1782, 0.8701], ["O", 0.796, 0.5747, 0.7568], ["O", 0.7181, 0.6691, 0.8153], ["Y", 0.2874, 0.4407, 0.8128], ["O", 0.0737, 0.4047, 0.8319], ["Y", 0.6473, 0.8326, 0.815], ["O", 0.2568, 0.0838, 0.8552], ["O", 0.3139, 0.4315, 0.7615], ["O", 0.167, 0.6392, 0.797], ["O", 0.8629, 0.225, 0.773], ["Y", 0.6223, 0.0853, 0.8672], ["O", 0.1708, 0.1336, 0.7425], ["Y", 0.6488, 0.4308, 0.8166], ["O", 0.1326, 0.8294, 0.9605], ["Y", 0.3346, 0.2267, 0.7744], ["Ga", 0.6128, 0.3752, 0.8907], ["Ga", 0.0422, 0.5522, 0.8258], ["O", 0.46, 0.4945, 0.693], ["O", 0.6713, 0.8127, 0.6349], ["O", 0.8387, 0.1908, 0.9569], ["O", 0.7023, 0.7512, 0.6939], ["Y", 0.9251, 0.1803, 0.8266], ["O", 0.8357, 0.7294, 0.9635], ["O", 0.4278, 0.3551, 0.8111], ["Y", 0.9708, 0.0958, 0.7596], ["Y", 0.2058, 0.006, 0.9329], ["O", 0.5387, 0.9395, 0.7736], ["O", 0.4993, 0.5158, 0.6337], ["O", 0.0824, 0.0871, 0.913], ["Ga", 0.4338, 0.6249, 0.7625], ["O", 0.6673, 0.3147, 0.6353], ["O", 0.3904, 0.929, 0.842], ["O", 0.9805, 0.7835, 0.8959], ["O", 0.6931, 0.0653, 0.8218], ["Y", 0.3056, 0.8567, 0.7841], ["Y", 0.4924, 0.6774, 0.663], ["Ga", 0.6603, 0.1479, 0.9375], ["Y", 0.6487, 0.5452, 0.7207], ["O", 0.0211, 0.8481, 0.8293], ["O", 0.3415, 0.6879, 0.6328], ["O", 0.3461, 0.7068, 0.7426], ["O", 0.1899, 0.8745, 0.6321], ["O", 0.0067, 0.5088, 0.6374], ["O", 0.696, 0.487, 0.9226], ["Y", 0.1821, 0.8535, 0.8671], ["Y", 0.4943, 0.3579, 0.6604], ["O", 0.6474, 0.9947, 0.9116], ["O", 0.6212, 0.2187, 0.9042], ["O", 0.0388, 0.2486, 0.704], ["O", 0.9769, 0.9751, 0.6307], ["O", 0.35, 0.1802, 0.9603], ["Y", 0.8857, 0.7702, 0.7833], ["Y", 0.8472, 0.7996, 0.6575], ["O", 0.427, 0.3229, 0.9085], ["O", 0.8584, 0.9575, 0.7958], ["O", 0.1589, 0.3528, 0.9641], ["O", 0.5684, 0.2344, 0.8455], ["Ga", 0.7495, 0.8531, 0.7261], ["O", 0.4419, 0.6596, 0.8013], ["Y", 0.1769, 0.0637, 0.6518], ["O", 0.3796, 0.1771, 0.6306], ["Ga", 0.2004, 0.6158, 0.716], ["O", 0.8787, 0.5165, 0.8101], ["O", 0.5268, 0.9073, 0.6782], ["O", 0.8353, 0.1631, 0.6351], ["Ga", 0.5276, 0.3491, 0.9439], ["O", 0.8437, 0.3233, 0.6782], ["Ga", 0.4024, 0.0993, 0.8321], ["Y", 0.0416, 0.3365, 0.6604], ["O", 0.5229, 0.0009, 0.9607], ["O", 0.6253, 0.1637, 0.7132], ["O", 0.3091, 0.1965, 0.6861], ["Ga", 0.6731, 0.1171, 0.7848], ["O", 0.4922, 0.4782, 0.9626], ["O", 0.6179, 0.7059, 0.75], ["O", 0.092, 0.7906, 0.7633], ["O", 0.6937, 0.4987, 0.8621], ["Ga", 0.009, 0.348, 0.945], ["Y", 0.3361, 0.4926, 0.9358], ["Y", 0.139, 0.9278, 0.7236], ["O", 0.0868, 0.6322, 0.8608], ["Ga", 0.5292, 0.199, 0.74], ["O", 0.4834, 0.3348, 0.7377], ["Y", 0.8637, 0.2634, 0.7212], ["Y", 0.4289, 0.8384, 0.9261], ["O", 0.759, 0.0208, 0.7295], ["Y", 0.2296, 0.2308, 0.8809], ["O", 0.0408, 0.8971, 0.6828], ["O", 0.2808, 0.0394, 0.8015], ["O", 0.2954, 0.4232, 0.8592], ["O", 0.3681, 0.0191, 0.743]]}, "structure_after_r2scan": {"lattice_angstrom": [[9.567, 5.524, 0.0], [-9.567, 5.524, 0.0], [0.0, 0.0, 47.229]], "sites_fractional": [["Ga", 0.0012, 0.5001, 0.5957], ["Ga", 0.1665, 0.8392, 0.594], ["Ga", 0.9949, 0.9952, 0.5923], ["Ga", 0.1706, 0.3257, 0.5965], ["Ga", 0.3323, 0.6654, 0.5946], ["Ga", 0.3425, 0.1705, 0.5933], ["Ga", 0.5017, 0.5051, 0.5953], ["Ga", 0.671, 0.8319, 0.5963], ["Ga", 0.499, 0.9953, 0.586], ["Ga", 0.6642, 0.3306, 0.5952], ["Ga", 0.8348, 0.6596, 0.5944], ["Ga", 0.837, 0.1638, 0.5964], ["N", 0.1656, 0.6683, 0.5814], ["N", 0.3353, 0.0006, 0.579], ["N", 0.1693, 0.1615, 0.5803], ["N", 0.3312, 0.4979, 0.5812], ["N", 0.5025, 0.8296, 0.5804], ["N", 0.5056, 0.3396, 0.5803], ["N", 0.671, 0.6668, 0.5808], ["N", 0.8298, 0.9995, 0.58], ["N", 0.6679, 0.1652, 0.5814], ["N", 0.8333, 0.4925, 0.5809], ["N", 0.9973, 0.8282, 0.5797], ["N", 0.0035, 0.333, 0.5825], ["Ga", 0.166, 0.6666, 0.5399], ["Ga", 0.3315, 0.0001, 0.5379], ["Ga", 0.1669, 0.1666, 0.5394], ["Ga", 0.3327, 0.4988, 0.54], ["Ga", 0.5008, 0.8304, 0.5386], ["Ga", 0.5013, 0.3353, 0.5394], ["Ga", 0.6674, 0.6666, 0.5399], ["Ga", 0.8322, 0.9998, 0.5394], ["Ga", 0.6694, 0.169, 0.539], ["Ga", 0.8338, 0.4995, 0.5396], ["Ga", 0.9991, 0.8322, 0.539], ["Ga", 0.0012, 0.3337, 0.5405], ["N", 0.0, 0.5, 0.5255], ["N", 0.1667, 0.8333, 0.5255], ["N", 0.0, 0.0, 0.5255], ["N", 0.1667, 0.3333, 0.5255], ["N", 0.3333, 0.6667, 0.5255], ["N", 0.3333, 0.1667, 0.5255], ["N", 0.5, 0.5, 0.5255], ["N", 0.6667, 0.8333, 0.5255], ["N", 0.5, 0.0, 0.5255], ["N", 0.6667, 0.3333, 0.5255], ["N", 0.8333, 0.6667, 0.5255], ["N", 0.8333, 0.1667, 0.5255], ["Ga", 0.0, 0.5, 0.4841], ["Ga", 0.1667, 0.8333, 0.4841], ["Ga", 0.0, 0.0, 0.4841], ["Ga", 0.1667, 0.3333, 0.4841], ["Ga", 0.3333, 0.6667, 0.4841], ["Ga", 0.3333, 0.1667, 0.4841], ["Ga", 0.5, 0.5, 0.4841], ["Ga", 0.6667, 0.8333, 0.4841], ["Ga", 0.5, 0.0, 0.4841], ["Ga", 0.6667, 0.3333, 0.4841], ["Ga", 0.8333, 0.6667, 0.4841], ["Ga", 0.8333, 0.1667, 0.4841], ["N", 0.1667, 0.6667, 0.4705], ["N", 0.3333, 1.0, 0.4705], ["N", 0.1667, 0.1667, 0.4705], ["N", 0.3333, 0.5, 0.4705], ["N", 0.5, 0.8333, 0.4705], ["N", 0.5, 0.3333, 0.4705], ["N", 0.6667, 0.6667, 0.4705], ["N", 0.8333, 1.0, 0.4705], ["N", 0.6667, 0.1667, 0.4705], ["N", 0.8333, 0.5, 0.4705], ["N", 0.0, 0.8333, 0.4705], ["N", 1.0, 0.3333, 0.4705], ["Ga", 0.1667, 0.6667, 0.4291], ["Ga", 0.3333, 1.0, 0.4291], ["Ga", 0.1667, 0.1667, 0.4291], ["Ga", 0.3333, 0.5, 0.4291], ["Ga", 0.5, 0.8333, 0.4291], ["Ga", 0.5, 0.3333, 0.4291], ["Ga", 0.6667, 0.6667, 0.4291], ["Ga", 0.8333, 1.0, 0.4291], ["Ga", 0.6667, 0.1667, 0.4291], ["Ga", 0.8333, 0.5, 0.4291], ["Ga", 0.0, 0.8333, 0.4291], ["Ga", 1.0, 0.3333, 0.4291], ["N", 0.0, 0.5, 0.4155], ["N", 0.1667, 0.8333, 0.4155], ["N", 0.0, 0.0, 0.4155], ["N", 0.1667, 0.3333, 0.4155], ["N", 0.3333, 0.6667, 0.4155], ["N", 0.3333, 0.1667, 0.4155], ["N", 0.5, 0.5, 0.4155], ["N", 0.6667, 0.8333, 0.4155], ["N", 0.5, 0.0, 0.4155], ["N", 0.6667, 0.3333, 0.4155], ["N", 0.8333, 0.6667, 0.4155], ["N", 0.8333, 0.1667, 0.4155], ["Ga", 0.0, 0.5, 0.3741], ["Ga", 0.1667, 0.8333, 0.3741], ["Ga", 0.0, 0.0, 0.3741], ["Ga", 0.1667, 0.3333, 0.3741], ["Ga", 0.3333, 0.6667, 0.3741], ["Ga", 0.3333, 0.1667, 0.3741], ["Ga", 0.5, 0.5, 0.3741], ["Ga", 0.6667, 0.8333, 0.3741], ["Ga", 0.5, 0.0, 0.3741], ["Ga", 0.6667, 0.3333, 0.3741], ["Ga", 0.8333, 0.6667, 0.3741], ["Ga", 0.8333, 0.1667, 0.3741], ["N", 0.1667, 0.6667, 0.3606], ["N", 0.3333, 1.0, 0.3606], ["N", 0.1667, 0.1667, 0.3606], ["N", 0.3333, 0.5, 0.3606], ["N", 0.5, 0.8333, 0.3606], ["N", 0.5, 0.3333, 0.3606], ["N", 0.6667, 0.6667, 0.3606], ["N", 0.8333, 1.0, 0.3606], ["N", 0.6667, 0.1667, 0.3606], ["N", 0.8333, 0.5, 0.3606], ["N", 0.0, 0.8333, 0.3606], ["N", 1.0, 0.3333, 0.3606], ["H", 0.3333, 1.0, 0.339], ["H", 0.1667, 0.1667, 0.339], ["H", 0.3333, 0.5, 0.339], ["H", 0.5, 0.8333, 0.339], ["H", 0.6667, 0.6667, 0.339], ["H", 0.6667, 0.1667, 0.339], ["H", 0.8333, 0.5, 0.339], ["H", 0.0, 0.8333, 0.339], ["H", 1.0, 0.3333, 0.339], ["Ga", 0.9986, 0.5052, 0.9974], ["Ga", 0.1635, 0.8332, 0.9982], ["Ga", 0.9996, 0.9973, 0.0058], ["Ga", 0.1657, 0.338, 0.0015], ["Ga", 0.3355, 0.6683, 0.9985], ["Ga", 0.3383, 0.1702, 0.9981], ["Ga", 0.4967, 0.498, 0.0009], ["Ga", 0.6635, 0.8311, 0.0052], ["Ga", 0.5015, 0.0046, 0.9987], ["Ga", 0.6654, 0.332, 0.9998], ["Ga", 0.8306, 0.6754, 0.9995], ["Ga", 0.8316, 0.1738, 0.9973], ["N", 0.1673, 0.6679, 0.0121], ["N", 0.3324, 0.0003, 0.0124], ["N", 0.1668, 0.1678, 0.0128], ["N", 0.3332, 0.5026, 0.0145], ["N", 0.5002, 0.8371, 0.0137], ["N", 0.5003, 0.3335, 0.0143], ["N", 0.6618, 0.6659, 0.0149], ["N", 0.8326, 0.0038, 0.0114], ["N", 0.6685, 0.1674, 0.0137], ["N", 0.832, 0.5052, 0.012], ["N", 0.0007, 0.8341, 0.0155], ["N", 0.9952, 0.3358, 0.0131], ["Ga", 0.1665, 0.6665, 0.0538], ["Ga", 0.333, 0.9999, 0.0539], ["Ga", 0.1692, 0.1685, 0.0551], ["Ga", 0.3339, 0.5013, 0.0551], ["Ga", 0.4979, 0.8337, 0.0552], ["Ga", 0.5002, 0.333, 0.0549], ["Ga", 0.666, 0.6649, 0.0558], ["Ga", 0.833, 0.0021, 0.0556], ["Ga", 0.6667, 0.1667, 0.0546], ["Ga", 0.8334, 0.5003, 0.0539], ["Ga", 0.0007, 0.8318, 0.056], ["Ga", 0.9987, 0.3343, 0.0544], ["N", 0.0, 0.5, 0.0685], ["N", 0.1667, 0.8333, 0.0685], ["N", 0.0, 0.0, 0.0685], ["N", 0.1667, 0.3333, 0.0685], ["N", 0.3333, 0.6667, 0.0685], ["N", 0.3333, 0.1667, 0.0685], ["N", 0.5, 0.5, 0.0685], ["N", 0.6667, 0.8333, 0.0685], ["N", 0.5, 0.0, 0.0685], ["N", 0.6667, 0.3333, 0.0685], ["N", 0.8333, 0.6667, 0.0685], ["N", 0.8333, 0.1667, 0.0685], ["Ga", 0.0, 0.5, 0.11], ["Ga", 0.1667, 0.8333, 0.11], ["Ga", 0.0, 0.0, 0.11], ["Ga", 0.1667, 0.3333, 0.11], ["Ga", 0.3333, 0.6667, 0.11], ["Ga", 0.3333, 0.1667, 0.11], ["Ga", 0.5, 0.5, 0.11], ["Ga", 0.6667, 0.8333, 0.11], ["Ga", 0.5, 0.0, 0.11], ["Ga", 0.6667, 0.3333, 0.11], ["Ga", 0.8333, 0.6667, 0.11], ["Ga", 0.8333, 0.1667, 0.11], ["N", 0.1667, 0.6667, 0.1235], ["N", 0.3333, 1.0, 0.1235], ["N", 0.1667, 0.1667, 0.1235], ["N", 0.3333, 0.5, 0.1235], ["N", 0.5, 0.8333, 0.1235], ["N", 0.5, 0.3333, 0.1235], ["N", 0.6667, 0.6667, 0.1235], ["N", 0.8333, 1.0, 0.1235], ["N", 0.6667, 0.1667, 0.1235], ["N", 0.8333, 0.5, 0.1235], ["N", 0.0, 0.8333, 0.1235], ["N", 1.0, 0.3333, 0.1235], ["Ga", 0.1667, 0.6667, 0.165], ["Ga", 0.3333, 1.0, 0.165], ["Ga", 0.1667, 0.1667, 0.165], ["Ga", 0.3333, 0.5, 0.165], ["Ga", 0.5, 0.8333, 0.165], ["Ga", 0.5, 0.3333, 0.165], ["Ga", 0.6667, 0.6667, 0.165], ["Ga", 0.8333, 1.0, 0.165], ["Ga", 0.6667, 0.1667, 0.165], ["Ga", 0.8333, 0.5, 0.165], ["Ga", 0.0, 0.8333, 0.165], ["Ga", 1.0, 0.3333, 0.165], ["N", 0.0, 0.5, 0.1785], ["N", 0.1667, 0.8333, 0.1785], ["N", 0.0, 0.0, 0.1785], ["N", 0.1667, 0.3333, 0.1785], ["N", 0.3333, 0.6667, 0.1785], ["N", 0.3333, 0.1667, 0.1785], ["N", 0.5, 0.5, 0.1785], ["N", 0.6667, 0.8333, 0.1785], ["N", 0.5, 0.0, 0.1785], ["N", 0.6667, 0.3333, 0.1785], ["N", 0.8333, 0.6667, 0.1785], ["N", 0.8333, 0.1667, 0.1785], ["Ga", 0.0, 0.5, 0.22], ["Ga", 0.1667, 0.8333, 0.22], ["Ga", 0.0, 0.0, 0.22], ["Ga", 0.1667, 0.3333, 0.22], ["Ga", 0.3333, 0.6667, 0.22], ["Ga", 0.3333, 0.1667, 0.22], ["Ga", 0.5, 0.5, 0.22], ["Ga", 0.6667, 0.8333, 0.22], ["Ga", 0.5, 0.0, 0.22], ["Ga", 0.6667, 0.3333, 0.22], ["Ga", 0.8333, 0.6667, 0.22], ["Ga", 0.8333, 0.1667, 0.22], ["N", 0.1667, 0.6667, 0.2335], ["N", 0.3333, 1.0, 0.2335], ["N", 0.1667, 0.1667, 0.2335], ["N", 0.3333, 0.5, 0.2335], ["N", 0.5, 0.8333, 0.2335], ["N", 0.5, 0.3333, 0.2335], ["N", 0.6667, 0.6667, 0.2335], ["N", 0.8333, 1.0, 0.2335], ["N", 0.6667, 0.1667, 0.2335], ["N", 0.8333, 0.5, 0.2335], ["N", 0.0, 0.8333, 0.2335], ["N", 1.0, 0.3333, 0.2335], ["H", 0.3333, 1.0, 0.2551], ["H", 0.1667, 0.1667, 0.2551], ["H", 0.3333, 0.5, 0.2551], ["H", 0.5, 0.8333, 0.2551], ["H", 0.6667, 0.6667, 0.2551], ["H", 0.6667, 0.1667, 0.2551], ["H", 0.8333, 0.5, 0.2551], ["H", 0.0, 0.8333, 0.2551], ["H", 1.0, 0.3333, 0.2551], ["O", 0.3416, 0.6475, 0.9035], ["Y", 0.6598, 0.1329, 0.6617], ["Y", 0.8276, 0.7433, 0.8585], ["Y", 0.8703, 0.0458, 0.8924], ["Y", 0.1856, 0.7184, 0.6567], ["O", 0.5906, 0.2435, 0.7768], ["O", 0.024, 0.4893, 0.7314], ["O", 0.987, 0.501, 0.9577], ["Y", 0.9711, 0.5736, 0.7662], ["O", 0.1821, 0.7756, 0.7014], ["O", 0.1629, 0.2887, 0.6346], ["Y", 0.2627, 0.3377, 0.714], ["O", 0.1009, 0.3713, 0.9116], ["O", 0.3014, 0.9281, 0.9073], ["Y", 0.5095, 0.9379, 0.7235], ["Ga", 0.1095, 0.0564, 0.827], ["Y", 0.1647, 0.5113, 0.8762], ["O", 0.9125, 0.9, 0.7428], ["O", 0.7096, 0.4933, 0.6824], ["Y", 0.9106, 0.6543, 0.9341], ["O", 0.2187, 0.5492, 0.6834], ["O", 0.1252, 0.197, 0.8013], ["O", 0.638, 0.2948, 0.9618], ["O", 0.0249, 0.113, 0.8555], ["O", 0.7374, 0.8787, 0.8618], ["Ga", 0.8167, 0.4698, 0.6544], ["O", 0.8417, 0.634, 0.6333], ["O", 0.3714, 0.6813, 0.9608], ["O", 0.8454, 0.1984, 0.87], ["O", 0.7883, 0.5912, 0.7571], ["O", 0.7159, 0.6874, 0.8165], ["Y", 0.2829, 0.4554, 0.8123], ["O", 0.0676, 0.4173, 0.8307], ["Y", 0.6409, 0.8477, 0.8156], ["O", 0.255, 0.0979, 0.8553], ["O", 0.3069, 0.4449, 0.7608], ["O", 0.162, 0.6522, 0.7959], ["O", 0.8573, 0.2327, 0.7727], ["Y", 0.6201, 0.1026, 0.8674], ["O", 0.1673, 0.1452, 0.7432], ["Y", 0.6469, 0.4503, 0.8174], ["O", 0.1264, 0.8291, 0.9607], ["Y", 0.3337, 0.2397, 0.7749], ["Ga", 0.613, 0.3919, 0.8908], ["Ga", 0.0399, 0.568, 0.8251], ["O", 0.4529, 0.5015, 0.6925], ["O", 0.6659, 0.8157, 0.6346], ["O", 0.8366, 0.1962, 0.9568], ["O", 0.6982, 0.7585, 0.6936], ["Y", 0.9209, 0.1917, 0.8267], ["O", 0.833, 0.7383, 0.9644], ["O", 0.4293, 0.3787, 0.8097], ["Y", 0.9676, 0.1078, 0.7601], ["Y", 0.1947, 0.0068, 0.933], ["O", 0.538, 0.9515, 0.774], ["O", 0.4948, 0.5181, 0.6336], ["O", 0.0786, 0.0943, 0.9135], ["Ga", 0.425, 0.6384, 0.762], ["O", 0.6631, 0.3189, 0.6351], ["O", 0.3974, 0.9488, 0.8462], ["O", 0.9832, 0.7946, 0.8971], ["O", 0.6891, 0.0814, 0.8221], ["Y", 0.3007, 0.8672, 0.7813], ["Y", 0.4872, 0.6827, 0.6631], ["Ga", 0.6552, 0.1558, 0.9374], ["Y", 0.6403, 0.5541, 0.7208], ["O", 0.0201, 0.8632, 0.83], ["O", 0.337, 0.6917, 0.6326], ["O", 0.3381, 0.7218, 0.7418], ["O", 0.1807, 0.8765, 0.6319], ["O", 0.0029, 0.5118, 0.6366], ["O", 0.6975, 0.4985, 0.9233], ["Y", 0.1834, 0.8664, 0.8676], ["Y", 0.4871, 0.3618, 0.6612], ["O", 0.6447, 0.0091, 0.9111], ["O", 0.6171, 0.2326, 0.9045], ["O", 0.0315, 0.2559, 0.7042], ["O", 0.9711, 0.9769, 0.6299], ["O", 0.347, 0.1824, 0.9596], ["Y", 0.8834, 0.785, 0.7843], ["Y", 0.8416, 0.804, 0.6574], ["O", 0.4274, 0.3428, 0.9086], ["O", 0.8535, 0.9716, 0.7966], ["O", 0.1596, 0.3596, 0.9638], ["O", 0.5667, 0.253, 0.8456], ["Ga", 0.7479, 0.8629, 0.7256], ["O", 0.4375, 0.674, 0.8008], ["Y", 0.1696, 0.0712, 0.6519], ["O", 0.3749, 0.1799, 0.631], ["Ga", 0.1895, 0.6245, 0.7159], ["O", 0.876, 0.5364, 0.81], ["O", 0.5197, 0.9127, 0.6783], ["O", 0.8308, 0.1687, 0.6351], ["Ga", 0.5265, 0.3571, 0.9436], ["O", 0.8414, 0.3331, 0.6781], ["Ga", 0.4021, 0.1107, 0.8328], ["Y", 0.0372, 0.3423, 0.6608], ["O", 0.5224, 0.0051, 0.9605], ["O", 0.6203, 0.1721, 0.7119], ["O", 0.2998, 0.2048, 0.6862], ["Ga", 0.6682, 0.1307, 0.7851], ["O", 0.4897, 0.4838, 0.9626], ["O", 0.6051, 0.7185, 0.7479], ["O", 0.0858, 0.8042, 0.7631], ["O", 0.6919, 0.5182, 0.8628], ["Ga", 0.0082, 0.3518, 0.9449], ["Y", 0.3351, 0.4997, 0.9348], ["Y", 0.132, 0.9383, 0.7232], ["O", 0.089, 0.6467, 0.8603], ["Ga", 0.5203, 0.2039, 0.7387], ["O", 0.4745, 0.34, 0.7365], ["Y", 0.8588, 0.2734, 0.7215], ["Y", 0.4253, 0.8448, 0.9256], ["O", 0.7537, 0.0299, 0.7279], ["Y", 0.2257, 0.2422, 0.8819], ["O", 0.0299, 0.9141, 0.6833], ["O", 0.2902, 0.0521, 0.8012], ["O", 0.2858, 0.43, 0.8588], ["O", 0.3646, 0.0213, 0.7408]]}, "definitions": "The barrier for holes is the channel's valence edge less the insulator's, and that for electrons is the insulator's conduction edge less the channel's. By our own rule, the glass's valence edge passes over one filled level for every 20 anions, which in oxides usually puts it 0.2 to 0.7 eV under the highest, and with nitrogen can put it further. Its conduction edge passes over up to as many empty levels that are spread over fewer than ten atoms.", "run_times": ["r²SCAN and HSE06 on the channel's crystal (4 atoms): 11 s on 16 vCPUs (Intel Xeon).", "melt, quench and vibrations of the glass with PET-MAD, 6 runs (100 atoms): 1,458 to 2,044 s each on 4 vCPUs (AMD EPYC).", "r²SCAN relaxation of the glass in the DFT code, 6 runs (100 atoms): 153 to 437 s each on 16 vCPUs (AMD EPYC, Intel Xeon).", "levels of the glass in the DFT code, once with HSE06 and twice with dielectric-dependent PBE0, 6 runs (100 atoms): 248 to 917 s each on 16 vCPUs (AMD EPYC, Intel Xeon).", "melt and quench of the insulator on the channel with PET-MAD, 10 runs (287 atoms): 673 to 2,195 s each on 16 vCPUs (AMD EPYC, Intel Xeon).", "r²SCAN relaxation of the stack in the DFT code, 10 runs (377 atoms): 387 to 1,108 s each on 16 vCPUs (Intel Xeon)."]}